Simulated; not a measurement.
{"formula": "SrPt3O6", "space_group": "Cmmm", "property": "band gap under pressure", "method": {"name": "r²SCAN, from cells of slightly less and more volume with the shape and atoms relaxed, at 0 K", "program": "dft", "known_error": "In our tests of r²SCAN on nine mostly stiff crystals without moments, the gap's dE/d ln V was on average 1.0 eV from the measured one and its dE/dP 7 meV per GPa, though a soft crystal's error per GPa can be many times that."}, "notes": ["The slopes leave out spin–orbit coupling, which can change them."], "caution": "The crystal's structure or ground state is in some doubt; see the notes after the results.", "values": {"gap_slope_with_pressure_meV_per_GPa": 13.8, "gap_slope_with_log_volume_eV": -2.74, "least_direct_gap_slope_with_log_volume_eV": -2.74, "hydrostatic_bulk_modulus_GPa": 198}, "structure": {"cell": {"a": 7.333, "b": 10.387, "c": 3.245}, "sites": [["Sr", "2a", 0, 0, 0], ["Pt", "2b", 0.5, 0, 0], ["Pt", "4f", 0.25, 0.25, 0.5], ["O", "4j", 0, 0.1721, 0.5], ["O", "8p", 0.2008, 0.3679, 0]], "relaxed_in": "r²SCAN", "starting_structure": "a calculated one, made by putting other elements into a structure from the Materials Project or the Crystallography Open Database and relaxing it with the learned potential PET-OMat"}, "ground_state": {"method": "r²SCAN", "program": "dft", "energy_above_hull_meV_per_atom": 27, "band_gap_eV": 0.12, "band_gap_with_spin_orbit_eV": 0.12, "magnetic_order": "none"}, "notes_on_the_results": {"notes": ["With 1% less and more volume (steps of 0.01 in ln V), and the shape and atoms relaxed, the pressure changes by +2.03 and −1.93 GPa, which is a bulk modulus of 198 GPa. Each 1% of volume changes a by 0.24%, b by 0.28% and c by 0.48%.", "The r²SCAN gap changes by +28 meV when squeezed and by −27 meV when stretched, so dE/d ln V is −2.74 eV and dE/dP is 13.8 meV per GPa.", "The gap stays direct, so the least direct gap has nearly the same slope.", "The remaining notes are on the crystal's structure and ground state.", "In r²SCAN, a gap as narrow as this crystal's is often half the real one, or less."]}, "run_times": {"this_property": ["r²SCAN relaxation in a fixed cell, 6 runs (10 atoms, 300 k-points): from 7 s (2 steps) to 9 s (4 steps) on 16 vCPUs, summing to 48 s.", "r²SCAN single point with band energies, 3 runs (10 atoms, 168 k-points, bands at 185 k-points): 6 to 7 s each on 16 vCPUs (AMD EPYC), summing to 20 s.", "Together these used 18 vCPU-minutes."]}}